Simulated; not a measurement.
{"formula": "YCo4B", "space_group": "P6/mmm", "property": "electric field gradients and quadrupole couplings", "method": {"name": "r²SCAN", "program": "dft", "known_error": "In our tests on 74 crystals, none a known magnet or with a U, 83 quadrupole couplings lay typically 10% from the measured ones, but small ones can be far off, and in four salts with nearly degenerate d orbitals Fe's Mössbauer splittings were mostly 1.6 to 3 times too large."}, "notes": ["The gradients are for atoms at rest. Vzz is the tensor's principal value of largest size. A coupling is the size of eQVzz/h, for the isotope's tabulated quadrupole moment Q (Stone, IAEA, INDC(NDS)-0833, 2021). A site's number counts its element's sites in the structure's order.", "The remaining notes are on the crystal's structure and ground state.", "r²SCAN puts the magnetic metals Cr, Fe and Co too low in energy beside many of their compounds, so one that has been made can seem unstable, most of all where that element is among its competing phases.", "r²SCAN can give a metal moments that are too large, or that the real one lacks, and can choose the wrong order."], "caution": "Some of these results are doubtful; see the notes after them.", "values": {"sites": {"Y1": {"Vzz_1e21_V_per_m2": 6.11, "asymmetry": 0.25}, "Y2": {"Vzz_1e21_V_per_m2": 6.54, "asymmetry": 0.29}, "Co1": {"Vzz_1e21_V_per_m2": 3.15, "asymmetry": 0.9, "isotope": "59Co", "quadrupole_coupling_size_MHz": 32.0, "highest_NQR_line_MHz": 6.26}, "Co2": {"Vzz_1e21_V_per_m2": -2.33, "asymmetry": 0.15, "isotope": "59Co", "quadrupole_coupling_size_MHz": 23.7, "highest_NQR_line_MHz": 5.07}, "B": {"Vzz_1e21_V_per_m2": -0.49, "asymmetry": 0.46, "Vzz_axis": "along c", "isotope": "11B", "quadrupole_coupling_size_MHz": 0.477, "highest_NQR_line_MHz": 0.246}}}, "structure": {"cell": {"a": 5.023, "c": 6.759}, "sites": [["Y", "1a", 0, 0, 0], ["Y", "1b", 0, 0, 0.5], ["Co", "2c", "1/3", "2/3", 0], ["Co", "6i", 0.5, 0, 0.2859], ["B", "2d", "1/3", "2/3", 0.5]], "relaxed_in": "r²SCAN", "starting_structure": "a measured one from the Crystallography Open Database"}, "ground_state": {"method": "r²SCAN", "program": "dft", "energy_above_hull_meV_per_atom": 57, "magnetic_order": "ferromagnetic", "kind_of_order_is_decided_in_this_method": false}, "notes_on_the_results": {"notes": ["By Löwdin's projections, B's p orbital along the axis of Vzz holds 1.01 electrons, and the two across it 0.91 each on average. These counts move charge from anions to cations, so they compare only between sites with like neighbours, and to about 0.03 electron. In our tests an imbalance of under 0.2 electron followed the gradient poorly.", "At Y1, Y2, Co1 and Co2, a coarser mesh of k-points may change the gradient by up to a quarter, or by 0.04 × 10²¹ V/m² where it is small.", "The gradients are those of the magnetic state, whose order, uneven filling of the orbitals or slight distortion can give a site a gradient or an asymmetry that the structure's symmetry forbids. Where it makes a site's atoms differ, the largest is given. Vzz runs from −2.33 to −0.61 at Co2. An NQR line leaves out the hyperfine field of that order, which would split it.", "Where the asymmetry is near 1, Vzz's sign and axis say little.", "The remaining notes are on the crystal's structure and ground state.", "The magnetic order is undecided, since no other order was obtained on this structure.", "A distortion to a lower symmetry strains the crystal by up to 1.4% and shifts atoms by up to 0.03 Å, which is averaged out in the structure that is given."]}, "run_times": {"this_property": ["r²SCAN single point with electric field gradients, 2 runs (12 atoms, spin-polarised): 43 s (576 k-points) and 79 s (1,280 k-points) on 16 vCPUs (AMD EPYC).", "r²SCAN single point (12 atoms, 800 k-points, spin-polarised): 65 s on 16 vCPUs (AMD EPYC).", "Together these used 50 vCPU-minutes."]}}